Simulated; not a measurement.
{"formula": "MgPd2CuGa2", "space_group": "P-3m1", "property": "optical response and colour of a metal", "method": {"name": "r²SCAN", "program": "dft", "known_error": "In our tests on 21 metals, its reflectance near 633 nm missed the measured one by 4 percentage points in the median, but by 19 to 28 in copper, TiN and AuAl₂, and in an earlier test by 38 in VN."}, "notes": ["The spectrum is that of independent particles, without local fields or spin–orbit coupling. The free electrons' damping isn't calculated, but taken as 0.1 eV. The transitions between bands are smeared by 0.1 eV, and their lifetimes, which would smooth peaks and dips, are left out.", "A reflectance is a flat surface's at normal incidence, and the colour is that of its mirror reflection in daylight. They and ε are means over polarisations. The film is free-standing and has that mean ε, and the sunlight is AM1.5G. The sphere is far smaller than the wavelength, and a value for a range is a mean over photon energy.", "The lowest plasmon is taken as the first energy at which ε₁ rises through zero with an ε₂ under 2, or under 5 if that zero is sharp. The strongest peak of energy loss can lie far higher. Over 8 eV ε₁ often grazes zero, so the plasmon can be many eV wide, and another zero could have counted. Its energy hasn't been tested against measurement."], "values": {"unscreened_plasma_energy_of_free_electrons_eV": 7.95, "least_unscreened_plasma_energy_over_polarisations_eV": 7.7, "polarisation_of_plasmon_and_onset": "none, as they are those of the mean ε", "lowest_plasmon_eV": 13.91, "interband_onset_eV": null, "reflectance_percent": {"450 nm": 49, "550 nm": 49, "633 nm": 59, "650 nm": 63}, "permittivity_at_633_nm": {"ε1": -5.7, "ε2": 7.4}, "interband_ε2": {"0.5 eV": 39, "0.75 eV": 24, "1 eV": 8.4, "1.25 eV": 4.1, "1.5 eV": 2.8, "2 eV": 7.0, "3 eV": 8.8, "5 eV": 6.7}, "plasmonic_quality_−ε1/ε2_at_633_nm": 0.77, "colour_CIELAB": {"L*": 77, "a*": 5, "b*": 2, "C*": 5}, "sunlight_absorbed_by_an_opaque_piece_percent": 27, "daylight_through_a_10_nm_film_percent": 41, "width_of_hyperbolic_range_eV": 0.0, "absorption_of_a_small_sphere_in_water_um2_per_um3": {"400 to 700 nm": 27, "700 to 1350 nm": 2.6}, "mean_interband_ε2_from_800_to_2500_nm": 14}, "structure": {"cell": {"a": 4.34, "c": 5.351}, "sites": [["Mg", "1a", 0, 0, 0], ["Pd", "2d", "1/3", "2/3", 0.2055], ["Cu", "1b", 0, 0, 0.5], ["Ga", "2d", "1/3", "2/3", 0.6872]], "relaxed_in": "r²SCAN", "starting_structure": "a calculated one from the Alexandria database"}, "ground_state": {"method": "r²SCAN", "program": "dft", "energy_above_hull_meV_per_atom": 38, "magnetic_order": "none"}, "notes_on_the_results": {"notes": ["The free electrons' plasma energy is 7.95 eV (8.1 across c and 7.7 along c). With the transitions between bands, the lowest plasmon lies at 13.91 eV, where the mean ε₁ rises through zero and ε₂, with the free electrons' part, is 1.3.", "Up to 8 eV, the mean ε₂ of the transitions between bands has a local peak of 10 at 2.6 eV. It is already over 1 at 0.3 eV, the lowest energy that is looked at, so no onset is given. A clear window, in which it stays under 1 just above the plasmon, is looked for only where the plasmon lies under 5 eV.", "The absorption of a small sphere of it in water has no strong, clear peak between 0.5 and 5 eV, but rises to 69 μm² per μm³ by 5 eV. The sphere's plasmon needs ε₁ near −3.5 and a small ε₂.", "From 4.06 eV to 4.57 eV, ε₁ is negative for one polarisation and positive for another, and that is the widest of several such stretches. But to count as hyperbolic it has to be larger in size than ε₂ in both, and no such range is 0.05 eV wide. Within that stretch it comes nearest at 4.46 eV, where ε is −0.46 + 7.2i across c and 0.49 + 7.7i along c."]}, "run_times": {"this_property": ["r²SCAN single point with independent-particle optics (6 atoms, 800 k-points, 85 bands, k·p interpolation between the k-points): 52 s on 4 vCPUs (AMD EPYC)."]}}